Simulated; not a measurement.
{"formula": "BaCa(CO3)2", "space_group": "P2_1/m", "property": "dielectric response", "method": {"name": "r²SCAN perturbation theory, at 0 K", "program": "dft", "known_error": "In our tests against measurements, in r²SCAN, electronic permittivities of main-group and closed-shell compounds were typically 4% too high (65 crystals), and static ones under 20 were 4% off (85, mostly measured at room temperature)."}, "notes": ["The indices and the reflectance, at normal incidence, hold well below the gap and above the vibrations, and the polarisability is by Clausius and Mossotti's relation. A single permittivity is a mean over directions, and the single index and the reflectance follow from the mean electronic permittivity. The principal indices are listed lowest first, and the birefringence is their spread.", "Tensors have x along a and y in the plane of a and b, and a Born tensor is that of the atom at its site's listed position, with a row for each direction of the field. An element's sites are numbered in the structure's order.", "The listed frequencies are harmonic, at Γ and transverse, with each degenerate set given once. Stability away from Γ wasn't calculated.", "The remaining notes are on the crystal's structure and ground state.", "The gap in r²SCAN is typically 20 to 30% too narrow, by our tests."], "structure": {"cell": {"a": 6.54, "b": 5.248, "c": 8.093, "beta": 106.2}, "sites": [["Ba", "2e", 0.2102, 0.25, 0.3518], ["Ca", "2e", 0.3038, 0.25, 0.8767], ["C", "2e", 0.7478, 0.25, 0.399], ["C", "2e", 0.7531, 0.25, 0.8854], ["O", "2e", 0.64, 0.25, 0.5086], ["O", "2e", 0.9374, 0.25, 0.8638], ["O", "4f", 0.1923, 0.5382, 0.6538], ["O", "4f", 0.3475, 0.5393, 0.1064]], "relaxed_in": "r²SCAN", "starting_structure": "a measured one from the Crystallography Open Database"}, "values": {"static_permittivity": 8.38, "electronic_permittivity": 2.73, "ionic_permittivity": 5.64, "refractive_index": 1.65, "principal_refractive_indices": [1.546, 1.701, 1.707], "birefringence": 0.161, "reflectance_below_the_gap": 0.061, "electronic_polarisability_Å3_per_formula_unit": 11.7, "static_permittivity_tensor": [[7.83, 0, -0.35], [0, 9.57, 0], [-0.35, 0, 7.72]], "electronic_permittivity_tensor": [[2.81, 0, -0.19], [0, 2.91, 0], [-0.19, 0, 2.47]], "born_charges_e": [{"site": "Ba", "mean": 2.62, "tensor": [[2.67, 0, -0.02], [0, 2.75, 0], [-0.14, 0, 2.42]]}, {"site": "Ca", "mean": 2.59, "tensor": [[2.66, 0, -0.19], [0, 2.53, 0], [0.01, 0, 2.57]]}, {"site": "C1", "mean": 2.16, "tensor": [[1.98, 0, -1.49], [0, 3.18, 0], [-1.34, 0, 1.32]]}, {"site": "C2", "mean": 2.21, "tensor": [[3.08, 0, -0.36], [0, 3.14, 0], [-0.47, 0, 0.39]]}, {"site": "O1", "mean": -1.53, "tensor": [[-1.91, 0, 0.65], [0, -1.33, 0], [0.62, 0, -1.36]]}, {"site": "O2", "mean": -1.55, "tensor": [[-2.62, 0, 0.19], [0, -1.18, 0], [0.22, 0, -0.85]]}, {"site": "O3", "mean": -1.62, "tensor": [[-1.34, -0.35, 0.37], [-0.32, -2.29, 0.47], [0.32, 0.43, -1.22]]}, {"site": "O4", "mean": -1.62, "tensor": [[-1.59, 0.46, 0.24], [0.49, -2.26, -0.13], [0.23, -0.17, -1.02]]}], "infrared_active_frequencies_cm-1": [82, 93, 109, 121, 133, 149, 153, 182, 193, 218, 230, 242, 255, 286, 302, 675, 692, 697, 721, 854, 867, 1091, 1096, 1363, 1400, 1466, 1520], "permittivity_that_each_adds": [0.39, 0.72, 0.8, 0.51, 0.01, 0.07, 0.01, 0.82, 0.31, 0.03, 0.12, 0.6, 0.02, 0.48, 0.39, 0.0, 0.01, 0.0, 0.0, 0.01, 0.01, 0.0, 0.0, 0.14, 0.05, 0.12, 0.03], "other_optical_frequencies_cm-1": [72, 73, 88, 103, 115, 131, 155, 165, 167, 178, 199, 206, 226, 233, 265, 274, 290, 312, 683, 687, 697, 713, 855, 867, 1093, 1097, 1386, 1426, 1494, 1524], "highest_polar_longitudinal_frequency_cm-1": 1593}, "measured": ["Measured: highest zone-centre phonon 1511 cm⁻¹ (295 K, Raman scattering).", "Measured: refractive index 1.525 (barytocalcite, at 589 nm, least principal value).", "Measured: refractive index 1.524 (barytocalcite, single crystal, at 589 nm, least principal value, natural, minor Sr)."], "ground_state": {"method": "r²SCAN", "program": "dft", "energy_above_hull_meV_per_atom": 0, "magnetic_order": "none"}, "notes_on_the_results": {"notes": ["Of the 5.64 that the ions add to the mean permittivity, 0.82 comes from the vibration at 182 cm⁻¹ (kinetic energy 64% O, 18% Ba and 14% C), 0.80 from that at 109 cm⁻¹ (58% O and 31% Ba) and 0.72 from that at 93 cm⁻¹ (39% Ba, 38% O and 14% Ca). The lowest vibration that adds 0.1 or more is at 82 cm⁻¹ (72% O and 15% Ba), and adds 0.39. The polar vibrations' mean frequency, weighted by what each adds and taken over inverse squares, is 136 cm⁻¹.", "The lowest optical vibration's kinetic energy is 68% Ba and 18% O, and the highest one's 72% C and 28% O.", "The structure's symmetry forbids piezoelectricity."]}, "run_times": {"this_property": ["r²SCAN DFPT Γ-point phonons, permittivity and Born charges with their ground state (20 atoms, 36 k-points): 3.2 min on 16 vCPUs (AMD EPYC)."]}}